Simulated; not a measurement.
{"series": "Core levels after adsorption of SiHx on bare RuAl(110)", "what_changes": "the number of H", "about": "These values are gathered from the members' own records, and the series may have further members that aren't given here. A pair of members is compared in the methods that have both. The methods disagree on it if two put it in opposite orders, each by more than any stated margin, and it's otherwise too close to tell if one is within that margin. Signs are counted likewise. A percentage is null where the mean size is within the margin. Agreement between methods doesn't show that they're right.", "quantities": [{"quantity": "Si 2p3/2 binding energy from the Fermi level, in eV", "methods_and_checks": ["Plane-wave PAW DFT in VASP 6.6.1, as the difference of total energies with and without a core hole, corrected on a surface for the hole's periodic images. Each functional takes the same structure, which r²SCAN+rVV10 in our DFT code relaxed, mostly from a learned potential's proposal. Each element's binding energies are tied to one measured line, so the functionals' agreement on their size shows little, and it's their changes between members that test them. The runs have a frozen core, and on our test molecules r²SCAN's 2p shifts of Al, Si, P and S were on average 6 to 7% larger than all-electron PySCF's, by up to 0.6 eV, and some metals' were off by as large a share or more. A small shift whose initial- and final-state parts nearly cancel can be off by a larger one. A member with unlike atoms of an element gives the sort that its note names. Unless the quantity names an element, that atom can be of another element from one member to the next, as the one that binds comes first. Outside metals each face has its own zero, its vacuum level, so a change of binding energy between faces includes that of their potentials, and spectra wouldn't show it as it stands. Members can differ in their site and coverage, and their own records have the known errors."], "members": [{"member": "SiH2", "note": "2p3/2 of Si in SiH2, bonded to 2 H, and to 2 Ru of the surface; its sort is unchecked against measurements", "r²SCAN": 98.69, "RPBE": 98.78, "PBEsol": 98.82}, {"member": "SiH3", "note": "2p3/2 of Si in SiH3, bonded to 3 H, and to 2 Ru and 2 Al of the surface; its own record has a doubt; its sort is unchecked against measurements", "r²SCAN": 99.43, "RPBE": 99.49, "PBEsol": 99.52}], "agreement": {"margin": 0.1, "all methods": {"on_each_member's_sign": {"agree": 2, "disagree": 0}, "on_each_pair's_order": {"agree": 1, "disagree": 0}}, "RPBE against r²SCAN": {"on_each_member's_sign": {"agree": 2, "disagree": 0}, "on_each_pair's_order": {"agree": 1, "disagree": 0}, "mean_difference": 0.075, "mean_absolute_difference_as_percent_of_the_mean_size": 0.1, "mean_absolute_difference_in_changes_between_members_as_percent_of_their_mean_size": 4.1}, "PBEsol against r²SCAN": {"on_each_member's_sign": {"agree": 2, "disagree": 0}, "on_each_pair's_order": {"agree": 1, "disagree": 0}, "mean_difference": 0.11, "mean_absolute_difference_as_percent_of_the_mean_size": 0.1, "mean_absolute_difference_in_changes_between_members_as_percent_of_their_mean_size": 5.4}}}, {"quantity": "shift from the substrate's own line, of a surface atom that the species has changed, in eV", "methods_and_checks": ["Plane-wave PAW DFT in VASP 6.6.1, as the difference of total energies with and without a core hole, corrected on a surface for the hole's periodic images. Each functional takes the same structure, which r²SCAN+rVV10 in our DFT code relaxed, mostly from a learned potential's proposal. Each element's binding energies are tied to one measured line, so the functionals' agreement on their size shows little, and it's their changes between members that test them. The runs have a frozen core, and on our test molecules r²SCAN's 2p shifts of Al, Si, P and S were on average 6 to 7% larger than all-electron PySCF's, by up to 0.6 eV, and some metals' were off by as large a share or more. A small shift whose initial- and final-state parts nearly cancel can be off by a larger one. A member with unlike atoms of an element gives the sort that its note names. Unless the quantity names an element, that atom can be of another element from one member to the next, as the one that binds comes first. Outside metals each face has its own zero, its vacuum level, so a change of binding energy between faces includes that of their potentials, and spectra wouldn't show it as it stands. Members can differ in their site and coverage, and their own records have the known errors."], "members": [{"member": "SiH2", "note": "3d5/2 of surface Ru bonded to 6 Al and 4 Ru, and to Si of the species; its sort is unchecked against measurements", "r²SCAN": 0.14, "RPBE": 0.11, "PBEsol": 0.11}, {"member": "SiH3", "note": "3d5/2 of surface Ru bonded to 6 Al and 4 Ru, and to Si of the species; its own record has a doubt; its sort is unchecked against measurements", "r²SCAN": 0.15, "RPBE": 0.13, "PBEsol": 0.13}], "agreement": {"margin": 0.1, "all methods": {"on_each_member's_sign": {"agree": 2, "disagree": 0}, "on_each_pair's_order": {"agree": 0, "disagree": 0, "too_close_to_tell": 1}}, "RPBE against r²SCAN": {"on_each_member's_sign": {"agree": 2, "disagree": 0}, "on_each_pair's_order": {"agree": 0, "disagree": 0, "too_close_to_tell": 1}, "mean_difference": -0.025, "mean_absolute_difference_as_percent_of_the_mean_size": 17.2, "mean_absolute_difference_in_changes_between_members_as_percent_of_their_mean_size": null}, "PBEsol against r²SCAN": {"on_each_member's_sign": {"agree": 2, "disagree": 0}, "on_each_pair's_order": {"agree": 0, "disagree": 0, "too_close_to_tell": 1}, "mean_difference": -0.025, "mean_absolute_difference_as_percent_of_the_mean_size": 17.2, "mean_absolute_difference_in_changes_between_members_as_percent_of_their_mean_size": null}}}]}